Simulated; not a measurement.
{"material": "perovskite SrTiO₃ with 1 La for Sr and 1 Al for Ti in 4 formula units, in the lowest arrangement found, as a (111) film clamped to the lattice of SrRuO₃", "wanted": "its permittivity, soft modes and gap, as a capacitor's dielectric", "series": ["perovskite SrTiO₃ with 1 La for Sr and 1 Al for Ti in 4 formula units, in the lowest arrangement found, as a (hkl) film clamped to the lattice of SrRuO₃: the film's plane changes"], "method": "Plane-wave PAW DFT in VASP 6.6.1 (a patched build, r10), at 0 K and without spin, in a neutral periodic cell, Sr₃LaTi₃AlO₁₂. It has a cutoff of 600 eV, mostly the GW potentials, a correction for Pulay stress, and 16 k-points, moved a quarter of a step off Γ. The learned potential PET-MAD searched for distortions from 33 shaken starts, and PBEsol relaxed its lowest minimum. As the cell repeats, its added La and Al atoms form endless rows of sites under 4 Å apart. Each functional relaxed the atoms and the lattice itself, and went on downhill wherever a vibration at Γ was unstable, alone or with a strain, whose stiffness was taken from the learned potential. So only distortions with this cell's period were tried. The film is a bulk cell with no surfaces, which can stretch and shear out of its plane. Its strain is counted from the stress-free cell's lattice in the same functional, made cubic at its own volume, and is positive in tension. The electrode gives only its lattice, which is relaxed in that functional without spin. The misfit is between the two crystals' lattices, each averaged to its ideal phase's symmetry. Force constants are by central differences: along all 57 directions in PBEsol, and along the soft and polar ones (13 in r²SCAN+rVV10 and 16 in the LDA) in the others, with PBEsol's between the rest. Optical permittivities and Born charges are by perturbation theory, which VASP doesn't have for meta-GGAs. So each permittivity that is labelled r²SCAN+rVV10 has that functional's structure and forces, but PBEsol's optical part and Born charges on that structure. For fields of 1 MV/cm, the atoms are relaxed at fixed strain under the field's forces on their zero-field Born charges, with the symmetry that the field leaves. Gaps are on a finer mesh through Γ. A hybrid's is for the r²SCAN+rVV10 structure, as PBEsol's gap there plus the hybrid's change from it on a coarse mesh. The dielectric-dependent hybrid is PBE0 with its share of exact exchange set to 1 over PBEsol's mean optical permittivity there.", "definitions": "Permittivities are relative and at fixed strain, for one domain with classical ions at 0 K, and have no part from moving walls, hopping defects or carriers. a, b and c are the conventional axes of the ideal perovskite structure, as this cell deforms them. Where it shears them, values along a, b and c are along the three perpendicular directions that lie nearest to them. A mean is a third of the trace. A numerical range is for every force constant being 0.1 eV/Å² stiffer or softer, and a permittivity is given as over a value where a direction that carries a dipole is too flat to resolve. The permittivity between two fields is the change in electric displacement over the change in field, each applied to the relaxed cell. An axis's soft mode is the lowest transverse vibration that gives at least a tenth of the ions' permittivity along it, or else the one that gives most. Where several give about a tenth, a slight change in the forces can change which that is. Even with no strain, a film's plane can split equal vibrations, and so their share. A negative frequency is an imaginary one. A polar distortion is one that allows a polarisation which the ions on their ideal sites wouldn't, and may be only a dopant's off-centring. Shifts are from the nearest ideal sites, less the anions' mean shift. Their polarisation has no part from the electrons, and includes that of the atoms that move around a dopant or vacancy, which isn't ferroelectricity. Space groups hold within 0.012 Å, and coordinations are Hoppe's effective ones. A cell's framework is the bonds of the cations on Ti's sites, up to 1.3 times each one's mean length. The cell counts as its phase while it keeps most of the ideal framework's bonds, gains few others, and keeps roughly its shape, so it may be tilted, distorted, or rebuilt around a dopant.", "known_errors": ["Against measurements, where the first method is judged by marks that were set beforehand. In these checks alone, a cell with any polar distortion counts as having a 1/ε of 0, since none of the measured crystals is ferroelectric.", "1/ε of titanates and KTaO₃ at room temperature, in r²SCAN+rVV10, PBEsol and the LDA: 5 values are off by a mean 46%, 61% and 32%, or with signs −43%, −61% and −12% (mark 20%). That misses. Scored again afterwards, with each polar cell's own permittivity: 5 values are off by a mean 36%, 42% and 32%, or with signs −33%, −41% and −12%.", "1/ε of rutile, titanates and BaZrO₃ under 50 K, in r²SCAN+rVV10, PBEsol and the LDA: 6 values are off by a mean 32%, 49% and 31%, or with signs −27%, −49% and −2.7% (mark 20%). That misses.", "1/ε between undoped oxides or their axes, in r²SCAN+rVV10, PBEsol and the LDA: 20 changes are off by 23%, 24% and 26% of their mean size (mark 50%); the sign is right in 20, 20 and 20 of 20 (mark 80%). That passes. Scored again afterwards, with each polar cell's own permittivity: 20 changes are off by 24%, 26% and 26% of their mean size; the sign is right in 20, 19 and 20 of 20.", "1/ε with doping or alloying, in rutile, perovskites and MgO, where Al in rutile has only a sign, in r²SCAN+rVV10, PBEsol and the LDA: 7 changes are off by 132%, 122% and 136% of their mean size (mark 50%); the sign is right in 8, 5 and 7 of 10 (mark 80%). That misses. Scored again afterwards, with each polar cell's own permittivity: 7 changes are off by 62%, 72% and 63% of their mean size; the sign is right in 8, 6 and 7 of 10.", "Whether a crystal, alloy or strained film is ferroelectric when cold, in r²SCAN+rVV10, PBEsol and the LDA: it's right in 17, 15 and 17 of 19 (mark 80%). That passes.", "Anatase's soft mode under strain, with no measurement on strained rutile, in r²SCAN+rVV10, PBEsol and the LDA: 3 changes are off by 113%, 121% and 62% of their mean size (mark 50%); the sign is right in 3, 3 and 3 of 3 (mark 100%). That misses.", "SrTiO₃'s permittivity between ±1 MV/cm at room temperature, from a fit that is probably extrapolated, and which of two directions in rutile a field lowers more, in r²SCAN+rVV10, PBEsol and the LDA: 1 value is off by 39%, 54% and 17%, or with signs 39%, 54% and 17% (mark 30%); the sign is right in 1, 1 and 1 of 1 (mark 100%). That misses.", "Undoped oxides' soft modes at room temperature, in r²SCAN+rVV10, PBEsol and the LDA: 11 values are off by a mean 17%, 27% and 15%, or with signs −14%, −27% and −9% (mark 15%). That misses.", "Lattice constants from rutile to RuO₂, IrO₂ and SnO₂, in r²SCAN+rVV10, PBEsol and the LDA: 6 changes are off by 10%, 17% and 16% of their mean size (mark 20%); the sign is right in 6, 6 and 6 of 6 (mark 100%). That passes.", "Undoped oxides' lattice constants at room temperature, in r²SCAN+rVV10, PBEsol and the LDA: 12 values are off by a mean 0.2%, 0.3% and 1.2%, or with signs −0.2%, −0.3% and −1.2% (mark 0.5%). That passes.", "Undoped oxides' optical permittivity, which for the first method is PBEsol's on its structure, in r²SCAN+rVV10, PBEsol and the LDA: 7 values are off by a mean 15%, 16% and 15%, or with signs 15%, 16% and 15% (mark 10%). That misses.", "Undoped oxides' gaps, mostly optical ones, in HSE06, the dielectric-dependent hybrid, r²SCAN+rVV10, PBEsol and the LDA: 18 values are off by a mean 8%, 6%, 29%, 42% and 40%, or with signs −2.6%, 3.0%, −29%, −42% and −40% (mark 10%); 11 changes are off by 38%, 20%, 38%, 48% and 43% of their mean size (mark 50%); the sign is right in 10, 11, 10, 9 and 10 of 11 (mark 80%). That passes.", "Undoped SrTiO₃ is slightly ferroelectric here in r²SCAN+rVV10 and PBEsol, but not in the LDA, so a change that undoes this can raise its permittivity. The real crystal isn't polar even when cold, because of its ions' quantum motion, which is left out here.", "A ferroelectric cell's permittivity is that of one frozen domain. So a dopant or strain that makes it more polar can lower it here, and yet raise it at room temperature, by bringing the Curie point nearer. No such permittivity has a check against measurements.", "A finer k-mesh moved a soft mode's force constant by up to 0.1 eV/Å² in rutile, anatase and SrTiO₃, which is about 3% of a permittivity of 100, and 30% of one of 1,000. Equivalent axes can differ by as much. Four cases were repeated whole on finer meshes, which moved their gaps by under 1%.", "In the first 63 repeats in Quantum ESPRESSO, with other potentials, PBEsol's 1/ε differed by a median 3%. Soft crystals differed more: KTaO₃'s permittivity was about 330 here and 2,500 there, and BaO's 109 and 75.", "A doped cell is one arrangement, and not an average over them. So the arrangement, and the cell's shape, can decide the sign of a change, and of a trend with the share.", "The learned potential slightly favours polar forms. Of the first 135 cells that were searched again from another seed, two ended lower, by 1 and 4 meV per formula unit. "], "doubts": ["Some of these results are doubtful; see the notes after them."], "static_permittivity_normal_to_the_film": {"r²SCAN+rVV10": 129, "PBEsol": 112, "LDA": 107}, "static_permittivity_along_a_b_c": {"r²SCAN+rVV10": [151, 276, 75.1], "PBEsol": [167, 147, 78.7], "LDA": [102, 179, 61.1]}, "mean_static_permittivity": {"r²SCAN+rVV10": 167, "PBEsol": 131, "LDA": 114}, "principal_static_permittivities": {"r²SCAN+rVV10": [75.0, 130, 296], "PBEsol": [78.4, 122, 192], "LDA": [60.7, 98.7, 183]}, "optical_permittivity_along_a_b_c": {"PBEsol on the r²SCAN+rVV10 structure": [5.67, 5.77, 5.74], "PBEsol": [5.64, 5.73, 5.72], "LDA": [5.65, 5.78, 5.74]}, "normal to the film": {"static_permittivity's_numerical_range": {"r²SCAN+rVV10": [118, 147], "PBEsol": [105, 121], "LDA": [99.5, 120]}, "permittivity_between_fields_of_±1_MV_per_cm": {"r²SCAN+rVV10": 115, "PBEsol": 136, "LDA": 98.1}, "polarisation_gained_in_each_field_uC_per_cm2": {"r²SCAN+rVV10": [12.18, 8.05], "PBEsol": [15.95, 8.03], "LDA": [9.77, 7.43]}, "energy_stored_in_each_field_J_per_cm3": {"r²SCAN+rVV10": [4.81, 3.68], "PBEsol": [6.91, 3.76], "LDA": [4.63, 3.44]}}, "soft_mode_along_a_b_c_per_cm": {"r²SCAN+rVV10": [75, 60, 140], "PBEsol": [62, 62, 134], "LDA": [92, 93, 154]}, "its_share_of_the_ions'_permittivity": {"r²SCAN+rVV10": [0.22, 0.19, 0.23], "PBEsol": [0.16, 0.12, 0.26], "LDA": [0.21, 0.7, 0.12]}, "the_cell's_lowest_and_highest_optical_vibration_per_cm": {"PBEsol": [56, 796]}, "gap_eV": {"r²SCAN+rVV10": 2.33, "PBEsol": 2.04, "LDA": 1.99, "HSE06": 3.47, "dielectric-dependent hybrid": 3.53}, "dielectric-dependent_hybrid's_share_of_exact_exchange": 0.175, "space_group": {"r²SCAN+rVV10": "P1, with a polar distortion", "PBEsol": "P1, with a polar distortion", "LDA": "P1, with a polar distortion"}, "a_b_c_A": {"r²SCAN+rVV10": [3.879, 3.88, 3.898], "PBEsol": [3.87, 3.873, 3.889], "LDA": [3.834, 3.835, 3.856]}, "angles_deg": {"r²SCAN+rVV10": [90.6, 90.6, 90.9], "PBEsol": [90.6, 90.6, 90.8], "LDA": [90.6, 90.6, 90.9]}, "volume_per_formula_unit_A3": {"r²SCAN+rVV10": 58.65, "PBEsol": 58.29, "LDA": 56.69}, "mean_polar_shift_of_Ti_along_a_b_c_A": {"r²SCAN+rVV10": [0.002, -0.021, -0.006], "PBEsol": [0.003, -0.035, -0.004], "LDA": [-0.002, -0.012, -0.005]}, "polarisation_of_the_ions'_shifts_by_formal_charges_uC_per_cm2": {"r²SCAN+rVV10": 3.1, "PBEsol": 5.3, "LDA": 2.2}, "mean_angle_at_the_anions_that_join_octahedra_deg": {"r²SCAN+rVV10": 170.9, "PBEsol": 169.0, "LDA": 169.1}, "as_a_film": {"normal_along_a_b_c": [0.58, 0.58, 0.57], "electrode's_a_A": {"r²SCAN+rVV10": [3.91], "PBEsol": [3.9], "LDA": [3.864]}, "strain_of_a_that_sets_the_plane_percent": {"r²SCAN+rVV10": [1.15], "PBEsol": [1.04], "LDA": [1.01]}, "mean_stress_in_the_plane_GPa": {"r²SCAN+rVV10": 4.3, "PBEsol": 3.5, "LDA": 3.5}, "energy_over_the_stress-free_cell_meV_per_formula_unit": {"r²SCAN+rVV10": 18.2, "PBEsol": 13.3, "LDA": 13.5}}, "what_explains_them_in_r²SCAN+rVV10": {"by_element": {"Sr": {"mean_bond_A": 2.727, "shortest_bond_A": 2.589, "coordination": 11.3, "largest_shift_A": 0.07, "mean_PBEsol_born_charge_along_a_b_c_e": [2.58, 2.53, 2.64]}, "La": {"mean_bond_A": 2.676, "shortest_bond_A": 2.562, "coordination": 10.9, "largest_shift_A": 0.1, "mean_PBEsol_born_charge_along_a_b_c_e": [4.12, 4.4, 4.28]}, "Ti": {"mean_bond_A": 1.957, "shortest_bond_A": 1.918, "coordination": 6.0, "largest_shift_A": 0.04, "mean_PBEsol_born_charge_along_a_b_c_e": [6.35, 6.58, 6.46]}, "Al": {"mean_bond_A": 1.93, "shortest_bond_A": 1.917, "coordination": 6.0, "largest_shift_A": 0.01, "mean_PBEsol_born_charge_along_a_b_c_e": [3.94, 3.87, 3.99]}, "O": {"largest_shift_A": 0.32, "mean_PBEsol_born_charge_along_a_b_c_e": [-2.9, -2.97, -2.96]}}, "framework's_bonds": {"ideal": 24, "lost": 0, "new": 0}, "valence_edge": {"over_the_mean_potential_at_the_oxygen_cores_eV": 122.2, "elements'_shares": {"O": 0.97}}, "conduction_edge": {"over_the_mean_potential_at_the_oxygen_cores_eV": 124.53, "elements'_shares": {"Ti": 0.95}}}, "changes": {"from": "perovskite SrTiO₃ with 1 La for Sr and 1 Al for Ti in 4 formula units, in the lowest arrangement found, as a (111) film at 0% biaxial strain", "1000 over the static permittivity normal to the film": {"r²SCAN+rVV10": -0.2, "PBEsol": -1.0, "LDA": -1.8, "methods_agree_on_the_sign": "too close to tell"}, "1000 over the mean static permittivity": {"r²SCAN+rVV10": -1.6, "PBEsol": -1.2, "LDA": -1.7, "methods_agree_on_the_sign": "yes"}, "the permittivity between fields of ±1 MV/cm normal to the film": {"r²SCAN+rVV10": 16.2, "PBEsol": 11.0, "LDA": 8.8, "methods_agree_on_the_sign": "yes"}, "the gap, in eV": {"r²SCAN+rVV10": -0.03, "PBEsol": 0.0, "LDA": -0.04, "HSE06": -0.03, "dielectric-dependent hybrid": -0.04, "methods_agree_on_the_sign": "too close to tell"}}, "r²SCAN+rVV10_structure": {"cell_A": [[3.849, 3.849, -0.024], [3.91, -3.91, 0.0], [0.061, 0.06, -7.796]], "fractional_positions": {"Sr": "0.9970 0.0014 0.4929; 0.0010 0.9999 0.0096; 0.5011 0.5002 0.0069", "La": "0.4960 0.5040 0.4883", "Ti": "0.9983 0.5034 0.7537; 0.4975 0.0025 0.7508; 0.4995 0.0000 0.2479", "Al": "0.0001 0.5003 0.2498", "O": "0.0092 0.5132 0.4987; 0.9955 0.4858 0.0010; 0.2203 0.2164 0.7437; 0.4957 0.9799 0.5006; 0.2597 0.2640 0.2596; 0.5052 0.0136 0.9990; 0.2878 0.7129 0.7535; 0.2424 0.7541 0.2438; 0.7130 0.2844 0.7326; 0.7817 0.7805 0.7538; 0.7570 0.2474 0.2628; 0.7417 0.7361 0.2510"}}, "notes_on_the_results": {"doubts": ["The functionals differ more than twofold on the polarisation of its ions' shifts, so their static permittivities are for different states.", "The dopants have one of several orientations to the film, the same at every strain. In the stress-free cell, PBEsol's permittivity is 110 normal to this plane, and 110 to 132 over the planes that are equivalent without dopants or distortions.", "In PBEsol a field of 1 MV/cm seems to switch the cell to another polarisation or form, which may even lie slightly lower, so the permittivity between the fields includes that jump, and may not be reversible.", "In r²SCAN+rVV10, PBEsol and the LDA the cell is polar, so its permittivity may be a frozen ferroelectric's, and far from that at room temperature."]}, "run_times": ["a search with the learned potential PET-MAD, 3 runs (20 atoms): 79 to 128 s each on 16 vCPUs (AMD EPYC, Intel Xeon).", "PBEsol relaxation in VASP, 5 runs (20 atoms): 177 to 1,332 s each on 16 vCPUs (AMD EPYC).", "PBEsol forces on displaced atoms in VASP, 14 runs (20 atoms): 586 to 1,344 s each on 16 vCPUs (AMD EPYC, Intel Xeon).", "r²SCAN+rVV10 relaxation in VASP, 4 runs (20 atoms): 877 to 2,132 s each on 16 vCPUs (AMD EPYC, Intel Xeon).", "PBEsol permittivity and Born charges by perturbation theory in VASP, 3 runs (20 atoms): 465 to 924 s each on 16 vCPUs (AMD EPYC, Intel Xeon).", "r²SCAN+rVV10 forces on displaced atoms in VASP, 9 runs (20 atoms): 475 to 1,026 s each on 16 vCPUs (AMD EPYC, Intel Xeon).", "r²SCAN+rVV10 relaxation under constant forces in VASP, 4 runs (20 atoms): 857 to 1,379 s each on 16 vCPUs (AMD EPYC, Intel Xeon).", "r²SCAN+rVV10 levels on a fine mesh in VASP (20 atoms): 378 s on 16 vCPUs (AMD EPYC).", "PBEsol relaxation under constant forces in VASP, 2 runs (20 atoms): 260 to 708 s each on 16 vCPUs (AMD EPYC).", "PBEsol levels on a fine mesh in VASP, 3 runs (20 atoms): 118 to 165 s each on 16 vCPUs (AMD EPYC, Intel Xeon).", "LDA relaxation in VASP, 3 runs (20 atoms): 251 to 1,963 s each on 16 vCPUs (AMD EPYC, Intel Xeon).", "LDA forces on displaced atoms in VASP, 7 runs (20 atoms): 126 to 584 s each on 16 vCPUs (AMD EPYC, Intel Xeon).", "LDA permittivity and Born charges by perturbation theory in VASP (20 atoms): 806 s on 16 vCPUs (AMD EPYC).", "LDA relaxation under constant forces in VASP, 2 runs (20 atoms): 155 to 227 s each on 16 vCPUs (AMD EPYC, Intel Xeon).", "LDA levels on a fine mesh in VASP (20 atoms): 118 s on 16 vCPUs (Intel Xeon).", "HSE06 single point in VASP, 2 runs (20 atoms): 337 to 391 s each on 32 vCPUs (AMD EPYC, Intel Xeon).", "dielectric-dependent hybrid single point in VASP (20 atoms): 439 s on 32 vCPUs (AMD EPYC)."]}